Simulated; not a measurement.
{"formula": "La6ZnIn", "space_group": "I4/mmm", "property": "relaxed structure and formation energy", "method": {"name": "r²SCAN", "program": "dft", "known_error": "On alloys and other crystals with few anions or none in our tests, it missed measured formation enthalpies by 0.05 eV per atom and volumes by 1.5% on average. Its competing phases and elements may have used any of our builds. Put on one zero, their energies agreed within 0.13 meV per atom in nine of ten, but about one magnetic run in fifty ended in another state."}, "notes": ["DFT took every step of the relaxation. No distortion of lower symmetry was looked for, except any that an order of spins or orbitals brings, so the crystal may be unstable against one.", "The hull is built from a list of measured and predicted phases of these elements, in the same method. Most of those were relaxed by a learned potential and then loosely by DFT, which in a few left the potential's cell as it was.", "The states at the Fermi level are averaged over about 0.1 eV.", "A label such as La1 counts that element's sites, in the structure's order.", "The formation energy is relative to double hcp La, hcp Zn and tetragonal In.", "Our list of phases has no other structure of this formula, so none was compared.", "r²SCAN can give a metal moments that are too large, or that the real one lacks, and can choose the wrong order."], "caution": "Some of these results are doubtful; see the notes after them.", "values": {"formation_energy_eV_per_atom": -0.258, "energy_above_hull_meV_per_atom": 28, "cohesive_energy_eV_per_atom": 3.69, "band_gap_eV": 0.0, "states_at_fermi_level_per_eV_per_atom": 0.78, "unenhanced_sommerfeld_coefficient_mJ_per_K2_per_mol_of_atoms": 1.84, "density_g_per_cm3": 6.17, "volume_Å3_per_atom": 34.1, "magnetic_order": "antiferromagnetic", "kind_of_order_is_decided_in_this_method": true, "net_moment_μB_per_formula_unit": 0.0, "dimensions_of_bonding": 3, "is_polar": false, "nearest_neighbours_Å": {"La–In": 3.33, "La–Zn": 3.33, "La–La": 3.67}, "neighbours": {"La1": "12 La (4 at 3.77, 4 at 3.81 and 4 at 3.94 Å)", "La2": "2 Zn at 3.33 Å, 2 In at 3.33 Å and 9 La at 3.67 to 3.94 Å", "Zn": "8 La at 3.33 Å [cube]", "In": "8 La at 3.33 Å [cube]"}, "shortest_distances_of_other_pairs_Å": {"Zn–In": 3.94}, "lowest_mixture_of_other_formulas": [{"formula": "La3In", "space_group": "P6_3/mmc", "share_of_atoms": 0.5, "formation_energy_eV_per_atom": -0.392, "structure_is_by_analogy": true}, {"formula": "La2Zn", "space_group": "I4/mmm", "share_of_atoms": 0.375, "formation_energy_eV_per_atom": -0.242, "structure_is_by_analogy": true}, {"formula": "La", "share_of_atoms": 0.125}], "energy_above_that_mixture_meV_per_atom": 28}, "structure": {"cell": {"a": 5.566, "c": 17.611}, "sites": [["La", "4e", 0, 0, 0.2518], ["La", "8g", 0, 0.5, 0.1042], ["Zn", "2a", 0, 0, 0], ["In", "2b", 0, 0, 0.5]], "relaxed_in": "r²SCAN", "before_relaxation": {"source": "a calculated one from the Alexandria database", "space_group": "I4/mmm", "cell": {"a": 5.404, "c": 18.042}, "sites": [["La", "4e", 0, 0, 0.2523], ["La", "8g", 0, 0.5, 0.1083], ["Zn", "2a", 0, 0, 0], ["In", "2b", 0, 0, 0.5]]}}, "notes_on_the_results": {"notes": ["Started from a learned potential's guess instead, DFT relaxes the crystal into another form, which isn't clearly lower.", "The La₃In in the mixture lies 6 meV per atom below a measured form, which is in space group Pm-3m (COD 1538828)."]}, "run_times": {"relaxation_and_ground_state": ["The learned potential PET-MAD, first guess at the structure, which DFT may not use (8 atoms): 15 s on 4 vCPUs (AMD EPYC).", "r²SCAN single point, 23 runs: from 8 s (8 atoms, 147 k-points, light settings) to 1.9 min (8 atoms, 392 k-points, spin-polarised) on 4 vCPUs, summing to 12 min.", "r²SCAN single point, 5 runs (16 atoms, spin-polarised): from 13 s (100 k-points, light settings) to 42 s (243 k-points) on 16 vCPUs (AMD EPYC), summing to 1.9 min.", "r²SCAN relaxation, 4 runs (spin-polarised): from 22 s (8 atoms, 147 k-points, 9 steps) to 33 s (16 atoms, 100 k-points, 5 steps) on 16 vCPUs (AMD EPYC), summing to 1.8 min.", "r²SCAN relaxation, 2 runs (8 atoms): 12 s (147 k-points, 2 steps) and 29 s (75 k-points, spin-polarised, 5 steps) on 4 vCPUs (AMD EPYC).", "r²SCAN single point with band energies (16 atoms, 243 k-points, bands at 66 k-points, spin-polarised): 42 s on 16 vCPUs (AMD EPYC).", "Together these used 2.0 vCPU-hours."]}}